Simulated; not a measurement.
{"formula": "Ca5Ag2Ge", "space_group": "I4/mcm", "property": "relaxed structure and formation energy", "method": {"name": "r²SCAN", "program": "dft", "known_error": "On alloys and other crystals with few anions or none in our tests, it missed measured formation enthalpies by 0.05 eV per atom and volumes by 1.5% on average. Its competing phases and elements may have used any of our builds. Put on one zero, their energies agreed within 0.13 meV per atom in nine of ten, but about one magnetic run in fifty ended in another state."}, "notes": ["A learned potential took the relaxation's first steps, and DFT finished it. No distortion of lower symmetry was looked for, except any that an order of spins or orbitals brings, so the crystal may be unstable against one.", "The hull is built from a list of measured and predicted phases of these elements, in the same method. Most of those were relaxed by a learned potential and then loosely by DFT, which in a few left the potential's cell as it was.", "In our tests the cohesive energies of 22 transition metals missed by 0.4 eV per atom on average, and a compound carries its elements' errors in proportion.", "The states at the Fermi level are averaged over about 0.1 eV.", "A label such as Ca1 counts that element's sites, in the structure's order.", "The formation energy is relative to fcc Ca, fcc Ag and diamond Ge.", "Our list of phases has no other structure of this formula, so none was compared."], "values": {"formation_energy_eV_per_atom": -0.39, "energy_above_hull_meV_per_atom": 48, "cohesive_energy_eV_per_atom": 2.89, "band_gap_eV": 0.0, "states_at_fermi_level_per_eV_per_atom": 0.4, "unenhanced_sommerfeld_coefficient_mJ_per_K2_per_mol_of_atoms": 0.94, "density_g_per_cm3": 3.55, "volume_Å3_per_atom": 28.6, "magnetic_order": "none", "dimensions_of_bonding": 3, "is_polar": false, "nearest_neighbours_Å": {"Ag–Ag": 2.69, "Ca–Ag": 3.11, "Ca–Ge": 3.26}, "neighbours": {"Ca1": "4 Ag at 3.11 Å, 8 Ca at 3.64 Å and 2 Ge at 3.73 Å", "Ca2": "3 Ag (1 at 3.15 and 2 at 3.24 Å), 2 Ge at 3.26 Å and 4 Ca (1 at 3.45, 2 at 3.64 and 1 at 3.90 Å)", "Ag": "1 Ag at 2.69 Å and 8 Ca (2 at 3.11, 2 at 3.15 and 4 at 3.24 Å)", "Ge": "10 Ca (8 at 3.26 and 2 at 3.73 Å)"}, "lowest_mixture_of_other_formulas": [{"formula": "Ca5Ag3", "space_group": "I4/mcm", "share_of_atoms": 0.5, "formation_energy_eV_per_atom": -0.257, "structure_is_from": "the Materials Project"}, {"formula": "Ca2Ge", "space_group": "Pnma", "share_of_atoms": 0.375, "formation_energy_eV_per_atom": -0.723, "structure_is_from": "the Materials Project"}, {"formula": "CaAg", "space_group": "Cmcm", "share_of_atoms": 0.125, "formation_energy_eV_per_atom": -0.306, "structure_is_from": "the Materials Project"}], "energy_above_that_mixture_meV_per_atom": 48}, "structure": {"cell": {"a": 7.835, "c": 14.911}, "sites": [["Ca", "4c", 0, 0, 0], ["Ca", "16l", 0.1759, 0.6759, 0.1481], ["Ag", "8h", 0.3784, 0.8784, 0], ["Ge", "4a", 0, 0, 0.25]], "relaxed_in": "r²SCAN", "before_relaxation": {"source": "a calculated one from the Alexandria database", "space_group": "I4/mcm", "cell": {"a": 7.885, "c": 14.914}, "sites": [["Ca", "4c", 0, 0, 0], ["Ca", "16l", 0.1732, 0.6732, 0.1488], ["Ag", "8h", 0.3758, 0.8758, 0], ["Ge", "4a", 0, 0, 0.25]]}}, "notes_on_the_results": {"notes": ["No moments survive from a start with parallel spins."]}, "run_times": {"relaxation_and_ground_state": ["The learned potential PET-MAD, first guess at the structure, which DFT may not use (16 atoms): 11 s on 4 vCPUs (Intel Xeon).", "r²SCAN single point, 4 runs (16 atoms): from 14 s (75 k-points, light settings) to 74 s (3×3×3 k-mesh, spin-polarised) on 4 vCPUs (Intel Xeon), summing to 2.7 min.", "r²SCAN relaxation (16 atoms, 5×5×5 k-mesh, 6 steps): 16 s on 16 vCPUs (Intel Xeon).", "r²SCAN single point with band energies (16 atoms, 5×5×5 k-mesh, bands at 61 k-points): 20 s on 16 vCPUs (Intel Xeon).", "Together these used 21 vCPU-minutes."]}}